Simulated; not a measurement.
{"formula": "Ba6Nd2Ti4O17", "space_group": "P6_3/mmc", "property": "infrared spectrum", "method": {"name": "r²SCAN, from the harmonic vibrations at Γ and the Born charges", "program": "our DFT code", "known_error": "In our tests of r²SCAN on 200 measured infrared and Raman lines of 41 crystals, half of the frequencies were within 1.6% and nine in ten within 7%, soft ones worst, but no intensity was compared with a measurement; none of those tests used our PAW files with 4f in the core."}, "notes": ["By symmetry, the optical modes are 11A1g + 13E1g + 15E2g, seen in Raman spectra alone; 12A2u + 15E1u, seen in infrared spectra alone; and 2A1u + 3A2g + 12B1g + 3B1u + 2B2g + 12B2u + 14E2u, seen in neither.", "Only a few kinds of bond are examined in naming a mode's motion, so it may also stretch others.", "The lines are at their harmonic, transverse frequencies, and a negative one is imaginary. Stability away from Γ wasn't calculated. Intensities are areas, averaged over directions and for a mole of the formula as it's written. A relative one has the largest as 100, and is null where symmetry forbids the line. Brackets give the direction of the field that is absorbed. Only the main shares of the kinetic energy are given.", "The remaining notes are on the crystal's structure and ground state.", "Nd is calculated as trivalent, with its 4f electrons held in the core, so their moment and levels are left out. Its PAW file is pslibrary's, regenerated with an added f projector that was set by agreement with VASP.", "The gap in r²SCAN is usually too narrow, but the 4f levels that are left out, above all Pr's and Tb's, can really lie inside a wide gap, and make the real one narrower still."], "caution": "Some of these results are doubtful; see the notes after them.", "structure": {"cell": {"a": 6.003, "c": 30.245}, "sites": [["Ba", "2a", 0, 0, 0], ["Ba", "2b", 0, 0, 0.25], ["Ba", "4f", "1/3", "2/3", 0.0888], ["Ba", "4f", "1/3", "2/3", 0.6869], ["Nd", "4e", 0, 0, 0.1262], ["Ti", "4f", "1/3", "2/3", 0.2044], ["Ti", "4f", "1/3", "2/3", 0.5518], ["O", "4f", "1/3", "2/3", 0.0067], ["O", "6h", 0.4817, 0.9634, 0.25], ["O", "12k", 0.1701, 0.3402, 0.5742], ["O", "12k", 0.1783, 0.3566, 0.1712]], "relaxed_in": "r²SCAN", "starting_structure": "a measured one from the Crystallography Open Database"}, "values": {"infrared_active_lines": 27, "strongest_line_cm-1": null, "as_calculated_for_the_unstable_structure": {"strongest_line_cm-1": 537, "its_intensity_km_per_mol": 7044, "total_intensity_km_per_mol": 32333, "highest_polar_longitudinal_frequency_cm-1": 891, "lines": [{"frequency_cm-1": -80, "symmetry": "A2g", "relative_intensity": null, "raman_active": false, "kinetic_energy": "O 100%", "motion": "turns Ti₂O₉ groups"}, {"frequency_cm-1": -79, "symmetry": "B1u", "relative_intensity": null, "raman_active": false, "kinetic_energy": "O 100%", "motion": "turns Ti₂O₉ groups"}, {"frequency_cm-1": -67, "symmetry": "E2u", "relative_intensity": null, "raman_active": false, "kinetic_energy": "O 56%, Ba 43%"}, {"frequency_cm-1": -67, "symmetry": "E1u (⊥ c)", "relative_intensity": 2, "raman_active": false, "kinetic_energy": "O 54%, Ba 44%"}, {"frequency_cm-1": -48, "symmetry": "B2g", "relative_intensity": null, "raman_active": false, "kinetic_energy": "O 100%", "motion": "turns TiO₄ groups"}, {"frequency_cm-1": -47, "symmetry": "A1u", "relative_intensity": null, "raman_active": false, "kinetic_energy": "O 100%", "motion": "turns TiO₄ groups"}, {"frequency_cm-1": -32, "symmetry": "A2g", "relative_intensity": null, "raman_active": false, "kinetic_energy": "O 100%", "motion": "turns TiO₄ groups"}, {"frequency_cm-1": -30, "symmetry": "B1u", "relative_intensity": null, "raman_active": false, "kinetic_energy": "O 100%", "motion": "turns TiO₄ groups"}, {"frequency_cm-1": 20, "symmetry": "E2g", "relative_intensity": null, "raman_active": true, "kinetic_energy": "Ba 58%, Nd 17%, O 15%"}, {"frequency_cm-1": 28, "symmetry": "E1g", "relative_intensity": null, "raman_active": true, "kinetic_energy": "O 60%, Ba 25%"}, {"frequency_cm-1": 31, "symmetry": "E2u", "relative_intensity": null, "raman_active": false, "kinetic_energy": "Ba 43%, O 28%, Nd 19%"}, {"frequency_cm-1": 50, "symmetry": "E2u", "relative_intensity": null, "raman_active": false, "kinetic_energy": "O 47%, Ba 45%"}, {"frequency_cm-1": 52, "symmetry": "E1g", "relative_intensity": null, "raman_active": true, "kinetic_energy": "Ba 62%, O 21%"}, {"frequency_cm-1": 53, "symmetry": "B1g", "relative_intensity": null, "raman_active": false, "kinetic_energy": "Ba 77%"}, {"frequency_cm-1": 55, "symmetry": "B2g", "relative_intensity": null, "raman_active": false, "kinetic_energy": "O 100%", "motion": "bends Ti₂O₉ groups"}, {"frequency_cm-1": 55, "symmetry": "A1u", "relative_intensity": null, "raman_active": false, "kinetic_energy": "O 100%", "motion": "bends Ti₂O₉ groups"}, {"frequency_cm-1": 58, "symmetry": "E1u (⊥ c)", "relative_intensity": 13, "raman_active": false, "kinetic_energy": "Ba 82%"}, {"frequency_cm-1": 61, "symmetry": "E2g", "relative_intensity": null, "raman_active": true, "kinetic_energy": "Ba 86%"}, {"frequency_cm-1": 70, "symmetry": "B2u", "relative_intensity": null, "raman_active": false, "kinetic_energy": "Ba 62%"}, {"frequency_cm-1": 75, "symmetry": "A2u (∥ c)", "relative_intensity": 0, "raman_active": false, "kinetic_energy": "Ba 92%"}, {"frequency_cm-1": 77, "symmetry": "E2u", "relative_intensity": null, "raman_active": false, "kinetic_energy": "O 54%, Ba 31%", "motion": "shifts TiO₄ groups"}, {"frequency_cm-1": 77, "symmetry": "E2g", "relative_intensity": null, "raman_active": true, "kinetic_energy": "O 84%"}, {"frequency_cm-1": 77, "symmetry": "E1g", "relative_intensity": null, "raman_active": true, "kinetic_energy": "Ba 47%, O 42%"}, {"frequency_cm-1": 78, "symmetry": "E1u (⊥ c)", "relative_intensity": 10, "raman_active": false, "kinetic_energy": "O 51%, Ba 38%"}, {"frequency_cm-1": 86, "symmetry": "E2u", "relative_intensity": null, "raman_active": false, "kinetic_energy": "Ba 77%, O 20%"}, {"frequency_cm-1": 89, "symmetry": "B1g", "relative_intensity": null, "raman_active": false, "kinetic_energy": "Ba 91%"}, {"frequency_cm-1": 91, "symmetry": "A2u (∥ c)", "relative_intensity": 0, "raman_active": false, "kinetic_energy": "Ba 96%"}, {"frequency_cm-1": 92, "symmetry": "E2g", "relative_intensity": null, "raman_active": true, "kinetic_energy": "Ba 90%"}, {"frequency_cm-1": 92, "symmetry": "E1g", "relative_intensity": null, "raman_active": true, "kinetic_energy": "O 45%, Ba 40%"}, {"frequency_cm-1": 93, "symmetry": "E1u (⊥ c)", "relative_intensity": 1, "raman_active": false, "kinetic_energy": "Ba 93%"}, {"frequency_cm-1": 94, "symmetry": "E1u (⊥ c)", "relative_intensity": 8, "raman_active": false, "kinetic_energy": "O 49%, Ba 45%"}, {"frequency_cm-1": 97, "symmetry": "E2g", "relative_intensity": null, "raman_active": true, "kinetic_energy": "Ba 49%, O 41%"}, {"frequency_cm-1": 104, "symmetry": "A1g", "relative_intensity": null, "raman_active": true, "kinetic_energy": "Ba 85%"}, {"frequency_cm-1": 105, "symmetry": "E2u", "relative_intensity": null, "raman_active": false, "kinetic_energy": "O 55%, Ba 37%"}, {"frequency_cm-1": 106, "symmetry": "B1g", "relative_intensity": null, "raman_active": false, "kinetic_energy": "Ba 82%"}, {"frequency_cm-1": 107, "symmetry": "E1u (⊥ c)", "relative_intensity": 12, "raman_active": false, "kinetic_energy": "O 59%, Ba 30%"}, {"frequency_cm-1": 108, "symmetry": "B2u", "relative_intensity": null, "raman_active": false, "kinetic_energy": "Ba 93%"}, {"frequency_cm-1": 110, "symmetry": "A2u (∥ c)", "relative_intensity": 0, "raman_active": false, "kinetic_energy": "Ba 95%"}, {"frequency_cm-1": 112, "symmetry": "B2u", "relative_intensity": null, "raman_active": false, "kinetic_energy": "Ba 97%"}, {"frequency_cm-1": 114, "symmetry": "A1g", "relative_intensity": null, "raman_active": true, "kinetic_energy": "Ba 90%"}, {"frequency_cm-1": 116, "symmetry": "B1g", "relative_intensity": null, "raman_active": false, "kinetic_energy": "Nd 37%, Ba 36%, Ti 16%"}, {"frequency_cm-1": 129, "symmetry": "A2u (∥ c)", "relative_intensity": 9, "raman_active": false, "kinetic_energy": "Ba 49%, O 21%, Nd 21%"}, {"frequency_cm-1": 131, "symmetry": "E1g", "relative_intensity": null, "raman_active": true, "kinetic_energy": "O 44%, Nd 30%, Ba 21%"}, {"frequency_cm-1": 140, "symmetry": "A1g", "relative_intensity": null, "raman_active": true, "kinetic_energy": "Nd 55%, Ba 20%, O 18%"}, {"frequency_cm-1": 142, "symmetry": "E2u", "relative_intensity": null, "raman_active": false, "kinetic_energy": "Nd 46%, O 24%, Ba 18%"}, {"frequency_cm-1": 145, "symmetry": "E2g", "relative_intensity": null, "raman_active": true, "kinetic_energy": "O 73%, Nd 16%"}, {"frequency_cm-1": 153, "symmetry": "E1u (⊥ c)", "relative_intensity": 0, "raman_active": false, "kinetic_energy": "O 77%", "motion": "bends Ti₂O₉ groups"}, {"frequency_cm-1": 154, "symmetry": "B2u", "relative_intensity": null, "raman_active": false, "kinetic_energy": "Nd 57%, Ba 33%"}, {"frequency_cm-1": 159, "symmetry": "E2g", "relative_intensity": null, "raman_active": true, "kinetic_energy": "O 85%"}, {"frequency_cm-1": 167, "symmetry": "E1g", "relative_intensity": null, "raman_active": true, "kinetic_energy": "O 61%, Ti 24%"}, {"frequency_cm-1": 170, "symmetry": "E1u (⊥ c)", "relative_intensity": 41, "raman_active": false, "kinetic_energy": "Nd 52%, O 42%"}, {"frequency_cm-1": 173, "symmetry": "A2g", "relative_intensity": null, "raman_active": false, "kinetic_energy": "O 100%", "motion": "bends Ti₂O₉ groups"}, {"frequency_cm-1": 173, "symmetry": "B1u", "relative_intensity": null, "raman_active": false, "kinetic_energy": "O 100%", "motion": "bends Ti₂O₉ groups"}, {"frequency_cm-1": 178, "symmetry": "E2g", "relative_intensity": null, "raman_active": true, "kinetic_energy": "Nd 48%, O 43%"}, {"frequency_cm-1": 203, "symmetry": "A2u (∥ c)", "relative_intensity": 32, "raman_active": false, "kinetic_energy": "Ti 47%, O 38%", "motion": "shifts TiO₄ groups"}, {"frequency_cm-1": 212, "symmetry": "B1g", "relative_intensity": null, "raman_active": false, "kinetic_energy": "Ti 49%, O 37%"}, {"frequency_cm-1": 216, "symmetry": "A2u (∥ c)", "relative_intensity": 11, "raman_active": false, "kinetic_energy": "Nd 42%, O 28%, Ti 24%"}, {"frequency_cm-1": 229, "symmetry": "E2u", "relative_intensity": null, "raman_active": false, "kinetic_energy": "Ti 63%, Nd 20%, O 16%"}, {"frequency_cm-1": 229, "symmetry": "E1g", "relative_intensity": null, "raman_active": true, "kinetic_energy": "Ti 61%, Nd 21%, O 17%"}, {"frequency_cm-1": 244, "symmetry": "A1g", "relative_intensity": null, "raman_active": true, "kinetic_energy": "Ti 47%, O 37%, Nd 16%", "motion": "shifts TiO₄ groups"}, {"frequency_cm-1": 257, "symmetry": "B1g", "relative_intensity": null, "raman_active": false, "kinetic_energy": "Ti 45%, Nd 34%, O 21%"}, {"frequency_cm-1": 264, "symmetry": "E1g", "relative_intensity": null, "raman_active": true, "kinetic_energy": "O 96%"}, {"frequency_cm-1": 268, "symmetry": "B2u", "relative_intensity": null, "raman_active": false, "kinetic_energy": "Ti 51%, O 28%", "motion": "shifts TiO₄ groups"}, {"frequency_cm-1": 269, "symmetry": "E2u", "relative_intensity": null, "raman_active": false, "kinetic_energy": "O 97%", "motion": "bends Ti₂O₉ groups"}, {"frequency_cm-1": 269, "symmetry": "E2g", "relative_intensity": null, "raman_active": true, "kinetic_energy": "O 98%"}, {"frequency_cm-1": 275, "symmetry": "E1u (⊥ c)", "relative_intensity": 0, "raman_active": false, "kinetic_energy": "O 98%"}, {"frequency_cm-1": 295, "symmetry": "E1g", "relative_intensity": null, "raman_active": true, "kinetic_energy": "O 99%"}, {"frequency_cm-1": 297, "symmetry": "E2g", "relative_intensity": null, "raman_active": true, "kinetic_energy": "O 99%"}, {"frequency_cm-1": 298, "symmetry": "E2u", "relative_intensity": null, "raman_active": false, "kinetic_energy": "O 98%", "motion": "bends TiO₄ groups"}, {"frequency_cm-1": 299, "symmetry": "E1u (⊥ c)", "relative_intensity": 5, "raman_active": false, "kinetic_energy": "O 98%"}, {"frequency_cm-1": 332, "symmetry": "B2u", "relative_intensity": null, "raman_active": false, "kinetic_energy": "O 66%, Ti 27%", "motion": "bends Ti₂O₉ groups"}, {"frequency_cm-1": 334, "symmetry": "A2u (∥ c)", "relative_intensity": 12, "raman_active": false, "kinetic_energy": "O 57%, Ti 41%", "motion": "bends TiO₄ groups"}, {"frequency_cm-1": 334, "symmetry": "A1g", "relative_intensity": null, "raman_active": true, "kinetic_energy": "O 63%, Ti 28%", "motion": "bends Ti₂O₉ groups"}, {"frequency_cm-1": 335, "symmetry": "E2u", "relative_intensity": null, "raman_active": false, "kinetic_energy": "O 53%, Ti 45%", "motion": "bends TiO₄ groups"}, {"frequency_cm-1": 335, "symmetry": "E1u (⊥ c)", "relative_intensity": 0, "raman_active": false, "kinetic_energy": "O 53%, Ti 45%", "motion": "bends TiO₄ groups"}, {"frequency_cm-1": 355, "symmetry": "E1g", "relative_intensity": null, "raman_active": true, "kinetic_energy": "O 63%, Ti 35%", "motion": "bends TiO₄ groups"}, {"frequency_cm-1": 355, "symmetry": "E2g", "relative_intensity": null, "raman_active": true, "kinetic_energy": "O 63%, Ti 35%", "motion": "bends TiO₄ groups"}, {"frequency_cm-1": 357, "symmetry": "B2u", "relative_intensity": null, "raman_active": false, "kinetic_energy": "O 84%", "motion": "bends TiO₄ groups"}, {"frequency_cm-1": 363, "symmetry": "A2u (∥ c)", "relative_intensity": 5, "raman_active": false, "kinetic_energy": "O 82%, Ti 15%", "motion": "bends Ti₂O₉ groups"}, {"frequency_cm-1": 377, "symmetry": "E2g", "relative_intensity": null, "raman_active": true, "kinetic_energy": "Ti 63%, O 33%"}, {"frequency_cm-1": 377, "symmetry": "E1u (⊥ c)", "relative_intensity": 34, "raman_active": false, "kinetic_energy": "Ti 63%, O 33%"}, {"frequency_cm-1": 383, "symmetry": "B1g", "relative_intensity": null, "raman_active": false, "kinetic_energy": "O 90%", "motion": "bends Ti₂O₉ groups"}, {"frequency_cm-1": 384, "symmetry": "A1g", "relative_intensity": null, "raman_active": true, "kinetic_energy": "O 88%", "motion": "bends TiO₄ groups"}, {"frequency_cm-1": 385, "symmetry": "B1g", "relative_intensity": null, "raman_active": false, "kinetic_energy": "O 85%", "motion": "bends TiO₄ groups"}, {"frequency_cm-1": 413, "symmetry": "E1u (⊥ c)", "relative_intensity": 0, "raman_active": false, "kinetic_energy": "O 92%", "motion": "bends Ti₂O₉ groups"}, {"frequency_cm-1": 413, "symmetry": "E2g", "relative_intensity": null, "raman_active": true, "kinetic_energy": "O 92%", "motion": "bends Ti₂O₉ groups"}, {"frequency_cm-1": 413, "symmetry": "E2u", "relative_intensity": null, "raman_active": false, "kinetic_energy": "O 89%", "motion": "bends Ti₂O₉ groups"}, {"frequency_cm-1": 413, "symmetry": "E1g", "relative_intensity": null, "raman_active": true, "kinetic_energy": "O 89%", "motion": "bends Ti₂O₉ groups"}, {"frequency_cm-1": 448, "symmetry": "B2u", "relative_intensity": null, "raman_active": false, "kinetic_energy": "Ti 59%, O 40%", "motion": "bends Ti₂O₉ groups"}, {"frequency_cm-1": 448, "symmetry": "A1g", "relative_intensity": null, "raman_active": true, "kinetic_energy": "Ti 60%, O 39%", "motion": "bends Ti₂O₉ groups"}, {"frequency_cm-1": 516, "symmetry": "A2u (∥ c)", "relative_intensity": 49, "raman_active": false, "kinetic_energy": "O 80%, Ti 18%", "motion": "stretches Ti–O"}, {"frequency_cm-1": 533, "symmetry": "E2u", "relative_intensity": null, "raman_active": false, "kinetic_energy": "O 94%", "motion": "stretches Ti–O antisymmetrically"}, {"frequency_cm-1": 534, "symmetry": "E1g", "relative_intensity": null, "raman_active": true, "kinetic_energy": "O 94%", "motion": "stretches Ti–O antisymmetrically"}, {"frequency_cm-1": 537, "symmetry": "E1u (⊥ c)", "relative_intensity": 100, "raman_active": false, "kinetic_energy": "O 91%", "motion": "stretches Ti–O antisymmetrically"}, {"frequency_cm-1": 537, "symmetry": "E2g", "relative_intensity": null, "raman_active": true, "kinetic_energy": "O 91%", "motion": "stretches Ti–O antisymmetrically"}, {"frequency_cm-1": 538, "symmetry": "A1g", "relative_intensity": null, "raman_active": true, "kinetic_energy": "O 95%", "motion": "stretches Ti–O symmetrically"}, {"frequency_cm-1": 538, "symmetry": "B2u", "relative_intensity": null, "raman_active": false, "kinetic_energy": "O 95%", "motion": "stretches Ti–O symmetrically"}, {"frequency_cm-1": 593, "symmetry": "B1g", "relative_intensity": null, "raman_active": false, "kinetic_energy": "O 80%, Ti 18%", "motion": "stretches Ti–O"}, {"frequency_cm-1": 685, "symmetry": "E1u (⊥ c)", "relative_intensity": 65, "raman_active": false, "kinetic_energy": "O 70%, Ti 30%", "motion": "stretches Ti–O antisymmetrically"}, {"frequency_cm-1": 685, "symmetry": "E2u", "relative_intensity": null, "raman_active": false, "kinetic_energy": "O 70%, Ti 30%", "motion": "stretches Ti–O antisymmetrically"}, {"frequency_cm-1": 687, "symmetry": "E2g", "relative_intensity": null, "raman_active": true, "kinetic_energy": "O 70%, Ti 30%", "motion": "stretches Ti–O antisymmetrically"}, {"frequency_cm-1": 687, "symmetry": "E1g", "relative_intensity": null, "raman_active": true, "kinetic_energy": "O 70%, Ti 30%", "motion": "stretches Ti–O antisymmetrically"}, {"frequency_cm-1": 708, "symmetry": "A2u (∥ c)", "relative_intensity": 32, "raman_active": false, "kinetic_energy": "O 96%", "motion": "stretches Ti–O"}, {"frequency_cm-1": 760, "symmetry": "B1g", "relative_intensity": null, "raman_active": false, "kinetic_energy": "O 86%", "motion": "stretches Ti–O"}, {"frequency_cm-1": 769, "symmetry": "A1g", "relative_intensity": null, "raman_active": true, "kinetic_energy": "O 75%, Ti 25%", "motion": "stretches Ti–O"}, {"frequency_cm-1": 778, "symmetry": "B2u", "relative_intensity": null, "raman_active": false, "kinetic_energy": "O 92%", "motion": "stretches Ti–O symmetrically"}, {"frequency_cm-1": 781, "symmetry": "B1g", "relative_intensity": null, "raman_active": false, "kinetic_energy": "O 75%, Ti 25%", "motion": "stretches Ti–O"}, {"frequency_cm-1": 786, "symmetry": "A1g", "relative_intensity": null, "raman_active": true, "kinetic_energy": "O 84%", "motion": "stretches Ti–O"}, {"frequency_cm-1": 817, "symmetry": "A2u (∥ c)", "relative_intensity": 1, "raman_active": false, "kinetic_energy": "O 96%", "motion": "stretches Ti–O"}, {"frequency_cm-1": 819, "symmetry": "B2u", "relative_intensity": null, "raman_active": false, "kinetic_energy": "O 98%", "motion": "stretches Ti–O symmetrically"}, {"frequency_cm-1": 826, "symmetry": "B1g", "relative_intensity": null, "raman_active": false, "kinetic_energy": "O 99%", "motion": "stretches Ti–O symmetrically"}, {"frequency_cm-1": 826, "symmetry": "A1g", "relative_intensity": null, "raman_active": true, "kinetic_energy": "O 99%", "motion": "stretches Ti–O symmetrically"}, {"frequency_cm-1": 858, "symmetry": "A2u (∥ c)", "relative_intensity": 15, "raman_active": false, "kinetic_energy": "O 79%, Ti 21%", "motion": "stretches Ti–O"}, {"frequency_cm-1": 891, "symmetry": "B2u", "relative_intensity": null, "raman_active": false, "kinetic_energy": "O 75%, Ti 25%", "motion": "stretches Ti–O antisymmetrically"}]}}, "ground_state": {"method": "r²SCAN", "program": "our DFT code", "energy_above_hull_meV_per_atom": 19, "magnetic_order_without_4f_moments": "none"}, "notes_on_the_results": {"notes": ["No line or strength counts as a value, since the structure is unstable.", "The Born charges, as means over directions and each element's atoms, are 2.75 for Ba, 4.84 for Nd, 4.43 for Ti and −2.58 for O. A line's dipole needn't follow from the mean Born charges, since their principal values run from 2.09 to 3.64 for Ba, from 3.52 to 5.39 for Ti and from −4.71 to −1.23 for O.", "An imaginary frequency means that in r²SCAN the crystal would distort along that vibration. Moving the atoms along the vibration at 80i cm⁻¹ would lower the space group to P6_3/m."]}, "run_times": {"this_property": ["Our DFT code, r²SCAN DFPT Γ-point phonons, permittivity and Born charges with their ground state (58 atoms, 16 k-points, 36-point k-mesh for the field's response in a reduced basis): 43 min on 32 vCPUs (Intel Xeon)."]}}